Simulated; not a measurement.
{"formula": "Fr2HgPo2", "space_group": "C2/m", "property": "spin–orbit splittings at the band edges", "method": {"name": "r²SCAN with spin–orbit coupling", "program": "dft", "known_error": "In our tests on 11 semiconductors with no atom heavier than tellurium, r²SCAN's split-off energies were typically 5% under the measured ones (in Carrier and Wei, arXiv:cond-mat/0403409), while its gaps are usually too narrow, and its spin splittings have had only one test against measurement (Sakano et al., arXiv:1205.3005)."}, "notes": ["The bands, and so the gap, were made self-consistent with spin–orbit coupling, with no atom moved.", "The crystal has an inversion, which with time reversal keeps every level twofold, so no band's spins are split.", "Coordinates of k are in the reciprocal axes of the conventional cell.", "The remaining notes are on the crystal's structure and ground state.", "Nearly all the compounds of Fr and Po from which the hull is built are copies of like elements' compounds, so a missing competing phase is likelier than usual.", "Without spin–orbit coupling, the gap in r²SCAN+rVV10 of a compound of Pb, Bi or Po can be far wider than the real one, as it is in PbTe and Bi₂Te₃.", "With spin–orbit coupling a gap in r²SCAN+rVV10 is usually too narrow, so it needn't be nearer the real one than the gap without."], "structure": {"cell": {"a": 16.672, "b": 6.241, "c": 5.166, "beta": 106.86}, "sites": [["Fr", "4i", 0.3533, 0, 0.118], ["Hg", "2a", 0, 0, 0], ["Po", "4i", 0.1487, 0, 0.3925]], "relaxed_in": "r²SCAN+rVV10", "starting_structure": "a guess, made by putting other elements into another crystal's structure, with its cell estimated from like compounds, by learned potentials and a fit to DFT's volumes"}, "values": {"r²SCAN_gap_without_the_coupling_eV": 1.25, "r²SCAN_gap_with_the_coupling_eV": 0.77, "valence_top_at": "zone-boundary point k = (1, 0, 0)", "conduction_bottom_at": "Γ", "valence_spin_splitting_meV": 0, "valence_spin_splitting_coefficient_α_eV_Å": 0, "conduction_spin_splitting_meV": 0, "conduction_spin_splitting_coefficient_α_eV_Å": 0}, "ground_state": {"method": "r²SCAN+rVV10", "program": "dft", "energy_above_hull_meV_per_atom": 24, "magnetic_order": "none"}, "notes_on_the_results": {"notes": ["Without the coupling, neither edge is a threefold level that lies clear of the other bands, so no split-off energy is given."]}, "run_times": {"this_property": ["r²SCAN single point, 2 runs (5 atoms): 11 s (36 k-points) and 44 s (147 k-points) on 4 vCPUs (Intel Xeon).", "r²SCAN single point with band energies, 2 runs (5 atoms, 36 k-points): 12 s (bands at 10 k-points) and 29 s (bands at 86 k-points) on 4 vCPUs (Intel Xeon).", "r²SCAN+SOC single point with band energies (5 atoms, 36 k-points, with a search for the band edges over many further k-points): 1.8 min on 16 vCPUs (Intel Xeon).", "Together these used 35 vCPU-minutes."]}}